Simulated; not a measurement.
{"formula": "MgCdIn4Se8", "space_group": "R3m", "property": "relaxed structure and formation energy", "method": {"name": "r²SCAN+rVV10", "program": "dft"}, "notes": ["A learned potential took the relaxation's first steps, and DFT finished it. No distortion of lower symmetry was looked for, except any that an order of spins or orbitals brings, so the crystal may be unstable against one.", "The hull is built from a list of measured and predicted phases of these elements, in the same method. Most of those were relaxed by a learned potential and then loosely by DFT, which in a few left the potential's cell as it was.", "A label such as In1 counts that element's sites, in the structure's order.", "Our list of phases has no other structure of this formula, so none was compared."], "caution": "Some of these results are doubtful; see the notes after them.", "values": {"formation_energy_eV_per_atom": -0.803, "energy_above_hull_meV_per_atom": 13, "cohesive_energy_eV_per_atom": 3.33, "band_gap_eV": 0.41, "gap_is_direct": false, "least_direct_gap_eV": 0.48, "density_g_per_cm3": 5.62, "volume_Å3_per_atom": 25.93, "magnetic_order": "none", "dimensions_of_bonding": 3, "is_polar": true, "nearest_neighbours_Å": {"Cd–Se": 2.6, "In–Se": 2.62, "Mg–Se": 2.67}, "neighbours": {"Mg": "6 Se (3 at 2.67 and 3 at 2.74 Å) [MgSe₆ octahedron, angles 85 to 94°]", "Cd": "4 Se (3 at 2.60 and 1 at 2.68 Å) [CdSe₄ tetrahedron, angles 106 to 113°]", "In1": "4 Se (3 at 2.62 and 1 at 2.66 Å) [InSe₄ tetrahedron]", "In2": "6 Se at 2.70 to 2.81 Å [InSe₆ octahedron, angles 83 to 95°]", "Se1": "1 Cd at 2.68 Å and 3 In at 2.73 Å", "Se2": "4 In (1 at 2.66 and 3 at 2.81 Å)", "Se3": "1 Cd at 2.60 Å, 1 Mg at 2.67 Å and 2 In at 2.70 Å", "Se4": "3 In (1 at 2.62 and 2 at 2.78 Å) and 1 Mg at 2.74 Å"}, "shortest_distances_of_other_pairs_Å": {"Mg–In": 3.89, "In–In": 3.9}, "lowest_mixture_of_other_formulas": [{"formula": "CdIn2Se4", "space_group": "I-4", "share_of_atoms": 0.5, "formation_energy_eV_per_atom": -0.714, "structure_is_from": "the Materials Project"}, {"formula": "MgIn2Se4", "space_group": "P-1", "share_of_atoms": 0.5, "formation_energy_eV_per_atom": -0.918, "structure_is_from": "the Materials Project"}], "energy_above_that_mixture_meV_per_atom": 13}, "structure": {"cell": {"a": 8.031, "c": 19.495}, "sites": [["Mg", "3a", 0, 0, 0], ["Cd", "3a", 0, 0, 0.3794], ["In", "3a", 0, 0, 0.6174], ["In", "9b", 0.1715, 0.8285, 0.8295], ["Se", "3a", 0, 0, 0.2421], ["Se", "3a", 0, 0, 0.7537], ["Se", "9b", 0.1532, 0.8468, 0.0823], ["Se", "9b", 0.1802, 0.8198, 0.5784]], "relaxed_in": "r²SCAN+rVV10", "before_relaxation": {"source": "a calculated one from the Alexandria database", "space_group": "R3m", "cell": {"a": 8.145, "c": 19.831}, "sites": [["Mg", "3a", 0, 0, 0], ["Cd", "3a", 0, 0, 0.3789], ["In", "3a", 0, 0, 0.6177], ["In", "9b", 0.1714, 0.8286, 0.8293], ["Se", "3a", 0, 0, 0.2413], ["Se", "3a", 0, 0, 0.7543], ["Se", "9b", 0.1526, 0.8474, 0.0821], ["Se", "9b", 0.1811, 0.8189, 0.5783]]}}, "notes_on_the_results": {"notes": ["With a gap as narrow as this crystal's, r²SCAN+rVV10 can put the wrong valley lowest, as it does in Ge.", "Through its 6 Se, Mg shares edges with 6 In, and corners with 3 Cd and 3 In. Through its 4 Se, Cd shares corners with 3 Mg and 9 In. Through its 4 Se, In1 shares corners with 3 Mg and 9 In (In–Se–In 119 to 122°). Through its 6 Se, In2 shares edges with 2 Mg and 4 In, and corners with 3 Cd and 3 In (In–Se–In 119 to 122°).", "The formation energy is relative to hcp Mg, hcp Cd, fcc In and trigonal Se.", "No moments survive from a start with parallel spins.", "The band gap is indirect, from a point near k = (0.24, 0, 1.1) to Γ. The least direct gap lies at Γ. Here k is in the reciprocal axes of the conventional cell.", "In r²SCAN+rVV10, a gap as narrow as this crystal's is often half the real one, or less."], "on_the_method": {"known_error": "On compounds with a large volume per atom in our tests, it missed measured formation enthalpies by 0.06 eV per atom and volumes by 1.7% on average. Its competing phases and elements may have used any of our builds. Put on one zero, their energies agreed within 0.13 meV per atom in nine of ten, but about one magnetic run in fifty ended in another state."}}, "run_times": {"relaxation_and_ground_state": ["The learned potential PET-MAD, first guess at the structure, which DFT may not use (14 atoms): 14 s on 4 vCPUs (AMD EPYC).", "r²SCAN+rVV10 single point, 3 runs (14 atoms): from 20 s (3×3×3 k-mesh, spin-polarised) to 41 s (5×5×5 k-mesh) on 4 vCPUs (Intel Xeon), summing to 1.7 min.", "r²SCAN+rVV10 relaxation (14 atoms, 4×4×4 k-mesh, 7 steps): 34 s on 16 vCPUs (Intel Xeon).", "r²SCAN+rVV10 single point with band energies, 2 runs (14 atoms, 4×4×4 k-mesh): 14 s (bands at 22 k-points) and 35 s (bands at 61 k-points) on 16 vCPUs (Intel Xeon).", "Together these used 30 vCPU-minutes."]}}